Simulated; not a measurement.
{"fragment": "acac", "formula": "C5H7O2", "abbreviations": {"acac": "acetylacetonate, C5H7O2"}, "face": "Ir(211)", "about": "Part of a network of reactions for the thermal atomic layer deposition of Ir on itself. The slab was cut from the crystal at rev-vdW-DF2's lattice (a = 3.859 Å), and is 8.5 Å thick, with its lowest 50% of atoms held. It has (111) terraces three atoms wide, between (100) steps. In rev-vdW-DF2's tests of this slab with Cl, CO and an adatom, a finer k-mesh than the energies' moved an energy of adsorption by up to 0.008 eV (0.4%), a wider cell (where the site was the same) by 0.009 eV (0.5%), and more held layers by 0.02 eV (1.2%), where the percentages are of those energies' mean size.", "method": "Plane-wave PAW DFT. rev-vdW-DF2 made the structures and vibrations, from starts that learned potentials proposed, and r²SCAN+rVV10, optB88-vdW and RPBE are single points on those structures. optB88-vdW is close kin to rev-vdW-DF2, so their agreement shows little, and RPBE has no dispersion, so it binds large fragments too weakly. A star marks what is adsorbed. Each fragment is alone in its cell on a clean face, where a film that grows is crowded and rough. Energies are electronic, with no zero-point energy unless they say so. The slab is Ir72, with its lowest 36 atoms held, in a cell of 1.09 nm² by 27.5 Å, with a dipole correction. Its k-mesh is 2×2 shifted for structures and 3×3 shifted for energies, which are extrapolated from a Gaussian smearing of 0.2 eV. Each energy had a search for lower electronic states. rev-vdW-DF2's also tested for a magnet, and the other methods have spin only where it found one. Free molecules and solids were relaxed in rev-vdW-DF2 too, in cells and meshes of their own, and each method has one cutoff for them and the slab. Atoms count as bonded within 1.22 times the sum of their covalent radii plus 0.1 Å, and hollows of different stacking aren't told apart. Wavenumbers are with the slab held still, so by the reduced mass the stretch of a bond to one of its atoms is too low, by up to about half where that atom is much the lighter.", "search": "The learned potential PET-MAD relaxed 112 starts, which were made by docking it at random sites. It then tried 96 changes to the lowest. Another learned potential relaxed 144 more starts. DFT relaxed 4 of the proposed structures.", "known_errors": ["Against 9 binding energies of H, O and small molecules on Ru, Rh and Ir, derived from measurements, the mean absolute error was 0.33 eV (29% of the mean size) in rev-vdW-DF2, 0.49 (43%) in r²SCAN+rVV10, 0.33 (29%) in optB88-vdW and 0.29 (25%) in RPBE. In rev-vdW-DF2, all of them were too strong. RPBE's error is mostly that of NH₃ and two alkanes, which it binds too weakly or not at all. In rev-vdW-DF2, 7 differences between them of over 0.2 eV (0.61 on average) were 25% off, and 100% had the right sign. So rev-vdW-DF2 missed our pass mark (0.2 eV and 25%, with differences under 50% off and 85% right in sign). Trends between faces are barely tested. No measured case had a halogen, a precursor or a large ligand, or was on Mo or a compound.", "A random 75 early fragments were searched again, about three times as hard and from another seed. In rev-vdW-DF2 that found a state over 0.1 eV lower (3% of a mean formation energy) in 6 of them, by at most 0.8 eV. The larger ones among them had had about 50 to 65 starts on PET-MAD, where later ones have 112."], "formation_energy_eV": {"reaction": "5 CH4(g) + 2 H2O(g) → acac* + 8.5 H2(g)", "rev-vdW-DF2": 3.18, "r²SCAN+rVV10": 3.51, "optB88-vdW": 3.09, "RPBE": 5.29, "range": "2.20 eV, 58% of their mean size (0.42 eV without RPBE)", "signs": "agree"}, "in_rev-vdW-DF2": {"bonded": "C to 1 Ir (×2); O to 1 Ir (×2)", "bonds_to_the_slab_Å": {"C5–Ir(s)": [2.15], "O6–Ir(s)": [2.01], "C7–Ir(s)": [2.11], "O14–Ir(s)": [2.1]}, "own_bonds_Å": {"C1–C5": 1.5, "C5–O6": 1.36, "C5–C7": 1.49, "C7–C9": 1.47, "C9–C10": 1.5, "C9–O14": 1.26}, "bader_charge_e": -0.5, "bader_charges_e": {"C1": 0.03, "C5": 0.52, "O6": -0.96, "C7": -0.13, "C9": 0.83, "C10": 0.01, "O14": -1.07}, "work_function_eV": {"clean": 5.53, "with_it": 4.44}, "d_band_centre_of_the_bonded_atoms_when_clean_eV": -1.9, "largest_move_of_a_slab_atom_Å": 0.08, "wavenumbers_cm-1": "45 86 92 128 133 175 206 230 238 294 342 393 438 519 567 587 633 763 874 911 948 967 997 1000 1117 1175 1218 1294 1338 1347 1399 1406 1418 1422 1494 2920 2936 2987 2998 3007 3028 3059", "poses_and_their_eV_above_it_on_the_structures_mesh": [["C to 1 Ir (×2); O to 1 Ir (×2)", 0.0], ["C to 1 Ir (×2); O to 1 Ir (×2)", 0.08], ["C to 1 Ir (×3); O to 1 Ir (×2)", 0.13], ["C to 1 Ir (×2); O to 1 Ir (×2)", 0.54]], "structure_Å": "C1 0.00 0.00 2.39; H2 -0.15 0.28 3.45; H3 0.91 -0.61 2.30; H4 0.13 0.92 1.81; C5 -1.21 -0.74 1.90; O6 -2.36 0.00 1.90; C7 -1.38 -2.21 2.08; H8 -2.39 -2.49 2.39; C9 -0.33 -3.02 2.71; C10 -0.55 -3.50 4.11; H11 -1.32 -4.29 4.09; H12 0.38 -3.93 4.51; H13 -0.92 -2.70 4.75; O14 0.73 -3.38 2.13; Ir(s) -1.10 -1.79 0.03; Ir(s) -3.20 -0.06 0.08; Ir(s) 1.03 -3.50 0.06"}, "run_times": ["a search for a fragment's poses with the learned potential PET-MAD (86 atoms): 823 s on 16 vCPUs (AMD EPYC).", "relaxations with a learned potential, and not DFT (86 atoms): 24 s on one shared H100.", "rev-vdW-DF2 relaxation of a slab, 5 runs (72 to 86 atoms): 37 to 441 s each on 16 vCPUs (AMD EPYC).", "rev-vdW-DF2 single point on a slab, with a search for lower electronic states, 3 runs (72 to 86 atoms): 43 to 546 s each on 16 vCPUs (AMD EPYC, Intel Xeon).", "r²SCAN+rVV10 single point on a slab, with a search for lower electronic states, 2 runs (72 to 86 atoms): 211 to 302 s each on 16 vCPUs (AMD EPYC).", "optB88-vdW single point on a slab, with a search for lower electronic states, 2 runs (72 to 86 atoms): 76 to 142 s each on 16 vCPUs (AMD EPYC, Intel Xeon).", "RPBE single point on a slab, with a search for lower electronic states, 2 runs (72 to 86 atoms): 50 to 53 s each on 16 vCPUs (AMD EPYC).", "rev-vdW-DF2 force constants of an adsorbate by finite differences in the DFT code, 3 runs (86 atoms): 686 to 1,652 s each on 16 vCPUs (AMD EPYC, Intel Xeon)."]}